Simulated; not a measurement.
{"formula": "Cs2Sr2BiSb", "space_group": "P4mm", "property": "band gap", "method": {"name": "HSE06, without phonons or spin–orbit coupling, but for the values that name the coupling", "program": "dft", "known_error": "In our tests on 56 compounds of Tl, Pb or Bi, HSE06 without spin–orbit coupling missed the measured gap by 0.5 eV on average, and was usually too wide."}, "notes": ["The change that spin–orbit coupling makes to the gap is from HSE06 made self-consistent with it.", "In our tests on 16 gaps under 4 eV, HSE06 with the coupling was 0.2 eV narrower than measured on average, and it can be 1 eV narrower in an ionic crystal."], "structure": {"cell": {"a": 5.705, "c": 8.874}, "sites": [["Cs", "1a", 0, 0, 0], ["Cs", "1b", 0.5, 0.5, 0.2612], ["Sr", "2c", 0.5, 0, 0.6353], ["Bi", "1a", 0, 0, 0.4329], ["Sb", "1b", 0.5, 0.5, 0.8273]], "relaxed_in": "r²SCAN+rVV10", "starting_structure": "a calculated one from the Open Quantum Materials Database"}, "values": {"band_gap_eV": 1.62, "gap_type": "indirect", "valence_top_at": "M", "conduction_bottom_at": "Γ", "least_direct_gap_eV": 1.72, "least_direct_gap_at": "Γ", "band_gap_with_spin_orbit_eV": 1.31, "gap_type_with_spin_orbit": "direct, or nearly so", "least_direct_gap_with_spin_orbit_eV": 1.31}, "ground_state": {"method": "r²SCAN+rVV10", "program": "dft", "energy_above_hull_meV_per_atom": 0, "band_gap_eV": 1.47, "band_gap_with_spin_orbit_eV": 1.18, "magnetic_order": "none"}, "run_times": {"this_property": ["HSE06 single point with band energies, 2 runs (6 atoms): 4 s (18 k-points, bands at 1 k-point) and 13 s (75 k-points, bands at 5 k-points) on 16 vCPUs (AMD EPYC).", "HSE06+SOC single point with band energies (6 atoms, 18 k-points, bands at 1 k-point): 41 s on 16 vCPUs (Intel Xeon).", "Together these used 15 vCPU-minutes."]}}